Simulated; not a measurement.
{"formula": "La6CBi2N", "space_group": "Fm-3m", "property": "optical response and colour of a metal", "method": {"name": "r²SCAN+rVV10", "program": "dft", "known_error": "In our tests on 21 metals, its reflectance near 633 nm missed the measured one by 4 percentage points in the median, but by 19 to 28 in copper, TiN and AuAl₂, and in an earlier test by 38 in VN."}, "notes": ["The spectrum is that of independent particles, without local fields or spin–orbit coupling. The free electrons' damping isn't calculated, but taken as 0.1 eV. The transitions between bands are smeared by 0.1 eV, and their lifetimes, which would smooth peaks and dips, are left out.", "A reflectance is a flat surface's at normal incidence, and the colour is that of its mirror reflection in daylight. They and ε are means over polarisations. The film is free-standing and has that mean ε, and the sunlight is AM1.5G. The sphere is far smaller than the wavelength, and a value for a range is a mean over photon energy. The dip is the lowest clear local minimum from 390 to 750 nm, and its place is only rough.", "r²SCAN+rVV10 misplaces the f levels of La, so the transitions from or to them are unreliable.", "The lowest plasmon is taken as the first energy at which ε₁ rises through zero with an ε₂ under 2, or under 5 if that zero is sharp. The strongest peak of energy loss can lie far higher. Over 8 eV ε₁ often grazes zero, so the plasmon can be many eV wide, and another zero could have counted. Its energy hasn't been tested against measurement."], "values": {"unscreened_plasma_energy_of_free_electrons_eV": 4.49, "lowest_plasmon_eV": 10.69, "interband_onset_eV": null, "reflectance_percent": {"450 nm": 31, "550 nm": 23, "633 nm": 36, "650 nm": 37}, "permittivity_at_633_nm": {"ε1": 0.28, "ε2": 7.0}, "dip_in_reflectance": {"wavelength_nm": 530, "reflectance_percent": 22}, "interband_ε2": {"0.5 eV": 8.2, "0.75 eV": 38, "1 eV": 21, "1.25 eV": 9.1, "1.5 eV": 9.0, "2 eV": 6.4, "3 eV": 10, "5 eV": 9.5}, "colour_CIELAB": {"L*": 59, "a*": 14, "b*": -7, "C*": 16}, "sunlight_absorbed_by_an_opaque_piece_percent": 51, "daylight_through_a_10_nm_film_percent": 58, "absorption_of_a_small_sphere_in_water_um2_per_um3": {"400 to 700 nm": 16, "700 to 1350 nm": 12}, "mean_interband_ε2_from_800_to_2500_nm": 19}, "structure": {"cell": {"a": 10.293}, "sites": [["La", "24e", 0.2513, 0, 0], ["C", "4a", 0, 0, 0], ["Bi", "8c", 0.25, 0.25, 0.25], ["N", "4b", 0.5, 0.5, 0.5]], "relaxed_in": "r²SCAN+rVV10", "starting_structure": "a calculated one from the Alexandria database"}, "ground_state": {"method": "r²SCAN+rVV10", "program": "dft", "energy_above_hull_meV_per_atom": 33, "magnetic_order": "none"}, "notes_on_the_results": {"notes": ["The mean ε₁ first rises through zero at 1.83 eV, but with an ε₂ of 7.6 that is too damped to count as a plasmon. The lowest zero that is sharp, or has little loss, is the plasmon at 10.69 eV.", "Up to 8 eV, the mean ε₂ of the transitions between bands has local peaks of 38 at 0.8 eV and 15 at 3.6 eV. It is already over 1 at 0.3 eV, the lowest energy that is looked at, so no onset is given. A clear window, in which it stays under 1 just above the plasmon, is looked for only where the plasmon lies under 5 eV.", "Between 0.5 and 5 eV, a small sphere of it in water absorbs with its most prominent peak at 2.02 eV, where its cross-section for each volume is 24 μm² per μm³ and ε is 0.66 + 6.5i. By 5 eV that cross-section has risen further, to 56. The sphere's plasmon needs ε₁ near −3.5 and a small ε₂."]}, "run_times": {"this_property": ["r²SCAN+rVV10 single point with independent-particle optics (10 atoms, 6×6×6 k-mesh, 202 bands, k·p interpolation between the k-points): 79 s on 4 vCPUs (AMD EPYC)."]}}